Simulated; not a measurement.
{"formula": "Sc2Co5GeB2", "space_group": "P4/mbm", "property": "orbital make-up of the electronic states", "method": {"name": "r²SCAN, with Löwdin's projections of the states", "program": "our DFT code", "known_error": "In our tests on 61 crystals, our DFT code and VASP agreed within 0.05 eV on a centre and 1 point on a share nine times in ten, but another choice of orbitals often changes a share by 10 to 60% of itself, and typically moves a centre by 0.1 eV, or by 0.3 for an early metal's d and 0.7 for a metal's p."}, "notes": ["Our DFT code projects the states on free atoms' orbitals, made orthogonal by Löwdin's method, and our own script averages over energy, so counts and shares are approximate.", "A shell's centre is the mean energy of the middle 80% of its filled states, over all its element's atoms, and its marks are the means around their 10% and 90% points. Its count includes its share of the bonds, so a formally empty shell has one too.", "Energies are from the Fermi level, and states are counted down to −12 eV, or −17 for Sc 3d, Ge 4s, Ge 4p and B 2p. A shell may have gaps between its marks, so its centre is a mean and needn't be a level. Weight in a distant band can pull a mark far out, and the centre too.", "Densities of states are of both spins, and are converged to about 5%, except beside narrow peaks and in dips. Those at the Fermi level are averaged over about 0.1 eV, so beside a steep edge they take in its tail.", "The rest of the states lies in shells that aren't named, such as most elements' outer s, or in no orbital, as between the atoms. Most metals' empty p shells aren't projected on, so their neighbours' counts and shares take in part of that weight.", "The d shell of Sc is wide enough to take in part of the neighbours' states, so its weight in the filled states and at the Fermi level can be too high.", "The remaining notes are on the crystal's structure and ground state.", "r²SCAN puts the magnetic metals Cr, Fe and Co too low in energy beside many of their compounds, so one that has been made can seem unstable, most of all where that element is among its competing phases."], "caution": "The crystal's structure or ground state is in some doubt; see the notes after the results.", "structure": {"cell": {"a": 8.676, "c": 2.931}, "sites": [["Sc", "4g", 0.1759, 0.6759, 0], ["Co", "2c", 0, 0.5, 0.5], ["Co", "8j", 0.069, 0.2204, 0.5], ["Ge", "2a", 0, 0, 0], ["B", "4g", 0.3795, 0.8795, 0]], "relaxed_in": "r²SCAN", "starting_structure": "a calculated one from the Alexandria database"}, "values": {"filled_shells": {"Sc 3d": {"electrons_per_atom": 2.0, "centre_eV": -2.66, "lower_mark_eV": -6.4, "upper_mark_eV": -0.8}, "Co 3d": {"electrons_per_atom": 7.9, "centre_eV": -2.12, "lower_mark_eV": -4.2, "upper_mark_eV": -0.9}, "Ge 4s": {"electrons_per_atom": 1.4, "centre_eV": -9.75, "lower_mark_eV": -11.7, "upper_mark_eV": -5.7}, "Ge 4p": {"electrons_per_atom": 3.1, "centre_eV": -4.26, "lower_mark_eV": -7.3, "upper_mark_eV": -1.8}, "B 2p": {"electrons_per_atom": 2.7, "centre_eV": -4.2, "lower_mark_eV": -6.5, "upper_mark_eV": -1.8}}, "states_at_the_fermi_level_per_eV_per_atom": 0.26, "mean_states_per_eV_per_atom_in_ranges_from_the_fermi_level": {"−1.5 to 0 eV": 1.05, "−0.3 to 0 eV": 0.31, "0 to 0.3 eV": 0.21, "0 to 1.5 eV": 0.56}, "shares_at_the_fermi_level_percent": {"Co 3d": 67, "Sc 3d": 11, "B 2p": 7, "Ge 4p": 5, "Ge 4s": 1, "the rest": 10}, "states_at_the_fermi_level_per_eV_per_atom_of_its_element": {"Sc 3d": 0.14, "Co 3d": 0.34, "Ge 4s": 0.016, "Ge 4p": 0.12, "B 2p": 0.093}}, "ground_state": {"method": "r²SCAN", "program": "our DFT code", "energy_above_hull_meV_per_atom": 22, "magnetic_order": "ferromagnetic"}, "notes_on_the_results": {"notes": ["Within 1.5 eV of the Fermi level the density of states, per eV and atom and averaged over about 0.1 eV, is highest (2.22) at the lower end of that range. Within 1.5 eV of the Fermi level it is lowest (0.19) at +0.15 eV.", "The remaining notes are on the crystal's structure and ground state.", "DFT often gives a metal weak moments that the real one lacks, so this one's may not be real."]}, "run_times": {"this_property": ["Our DFT code, r²SCAN single point with density of states (20 atoms, 192 k-points, 1,408-point k-mesh for the density of states, spin-polarised): 1.8 min on 16 vCPUs (AMD EPYC)."]}}